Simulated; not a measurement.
{"formula": "ZnGa5Bi", "space_group": "P4/mmm", "property": "electric field gradients and quadrupole couplings", "method": {"name": "r²SCAN", "program": "dft", "known_error": "In our tests on 74 crystals, 83 quadrupole couplings of various elements lay typically 10% from the measured ones, and within 25% four times in five, though small ones can be far off."}, "notes": ["The gradients are for atoms at rest. Vzz is the tensor's principal value of largest size. A coupling is the size of eQVzz/h, for the isotope's tabulated quadrupole moment Q (Stone, IAEA, INDC(NDS)-0833, 2021, and for Bi arXiv:2503.19488). A site's number counts its element's sites in the structure's order. The gradients are calculated with harder PAW data than usual, which can change the gradients at elements other than Bi by about a tenth.", "Spin–orbit coupling is left out, which can move the gradients at and beside Bi. In our tests it moved some heavy elements' by next to nothing, and Bi's in Bi₂Se₃ by over half."], "caution": "Some of these results are doubtful; see the notes after them.", "values": {"sites": {"Zn": {"Vzz_1e21_V_per_m2": null}, "Ga1": {"Vzz_1e21_V_per_m2": null}, "Ga2": {"Vzz_1e21_V_per_m2": -1.32, "asymmetry": 0.44, "isotope": "69Ga", "quadrupole_coupling_size_MHz": 5.45, "highest_NQR_line_MHz": 2.81}, "Bi": {"Vzz_1e21_V_per_m2": 17.9, "asymmetry": 0.0, "Vzz_axis": "along c", "isotope": "209Bi", "quadrupole_coupling_size_MHz": 183, "highest_NQR_line_MHz": 30.5}}}, "structure": {"cell": {"a": 4.059, "c": 8.638}, "sites": [["Zn", "1a", 0, 0, 0], ["Ga", "1c", 0.5, 0.5, 0], ["Ga", "4i", 0, 0.5, 0.2321], ["Bi", "1d", 0.5, 0.5, 0.5]], "relaxed_in": "r²SCAN", "starting_structure": "a calculated one from the Alexandria database"}, "ground_state": {"method": "r²SCAN", "program": "dft", "energy_above_hull_meV_per_atom": 164, "magnetic_order": "none"}, "notes_on_the_results": {"notes": ["In 10²¹ V/m², Vzz comes out as −0.59 (asymmetry 0.00) at Zn and +0.36 (asymmetry 0.00) at Ga1. That isn't given as a value, since it changes much with the k-points.", "At Bi, a coarser mesh of k-points changes the gradient by 11%.", "By Löwdin's projections, Bi's p orbital along the axis of Vzz holds 0.87 electrons, and the two across it 0.98 each on average. These counts move charge from anions to cations, so they compare only between sites with like neighbours, and to about 0.03 electron. In our tests an imbalance of under 0.2 electron followed the gradient poorly.", "At Ga2, a coarser mesh of k-points may change the gradient by up to a quarter, or by 0.04 × 10²¹ V/m² where it is small."]}, "run_times": {"this_property": ["r²SCAN single point with electric field gradients (7 atoms, 2,744 k-points, 800 eV cutoff): 37 s on 16 vCPUs (AMD EPYC).", "r²SCAN single point with electric field gradients (7 atoms, 1,210 k-points, 800 eV cutoff): 49 s on 4 vCPUs (AMD EPYC).", "r²SCAN single point (7 atoms, 576 k-points): 22 s on 4 vCPUs (AMD EPYC).", "Together these used 15 vCPU-minutes."]}}